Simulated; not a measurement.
{"formula": "Sc4SnSbO", "space_group": "Cmcm", "property": "plasma frequency and Fermi velocity", "method": {"name": "r²SCAN", "program": "The DFT code and BoltzTraP2 26.3.1", "known_error": "In our tests on 28 metals, its plasma frequencies missed the measured ones by 13% in the median and were mostly too high, most of all in the magnets Fe and FeSn, at 1.7 and 2.6 times the measured."}, "notes": ["BoltzTraP2 interpolated the bands from 150 irreducible k-points. The sums over the Fermi surface are at 300 K, without spin–orbit coupling. The plasma frequency is Drude's, unscreened. All electrons are taken to have one mean free path λ, which isn't calculated. Correlations that make electrons heavier are left out."], "structure": {"cell": {"a": 5.993, "b": 15.697, "c": 5.991}, "sites": [["Sc", "4c", 0, 0.0786, 0.25], ["Sc", "4c", 0, 0.4215, 0.25], ["Sc", "8d", 0.25, 0.25, 0], ["Sn", "4c", 0, 0.609, 0.25], ["Sb", "4c", 0, 0.8908, 0.25], ["O", "4c", 0, 0.2508, 0.25]], "relaxed_in": "r²SCAN", "starting_structure": "a calculated one from the Alexandria database"}, "values": {"plasma_frequency_eV": 2.44, "rms_fermi_velocity_1e5_m_per_s": 2.79, "resistivity_times_mean_free_path_1e-16_ohm_m2": 25.0, "lowest_plasma_frequency_eV": 2.01, "highest_plasma_frequency_eV": 2.64, "resistivity_times_mean_free_path_along_best_axis_1e-16_ohm_m2": 21.7, "resistivity_times_mean_free_path_along_worst_axis_1e-16_ohm_m2": 32.6}, "ground_state": {"method": "r²SCAN", "program": "dft", "energy_above_hull_meV_per_atom": 81, "magnetic_order": "none"}, "notes_on_the_results": {"notes": ["The plasma frequency is 2.64 eV along a, 2.62 along c and 2.01 along b, with a root mean square of 2.44. On their own k-mesh, these sums have 0.59 states per eV and atom at the Fermi level.", "The resistivity times λ is 21.7 × 10⁻¹⁶ Ω m² along a, 23.0 along c and 32.6 along b, with a harmonic mean of 25.0."]}, "run_times": {"this_property": ["r²SCAN single point with band energies, 3 runs (14 atoms, 160 k-points): from 18 s (bands at 150 k-points) to 46 s (bands at 320 k-points) on 16 vCPUs (Intel Xeon), summing to 83 s.", "BoltzTraP2, band interpolation and Boltzmann transport, 2 runs (14 atoms, 8 bands): 3 s (58 irreducible k-points) and 3 s (150 irreducible k-points) on 4 vCPUs (Intel Xeon).", "Together these used 23 vCPU-minutes."]}}